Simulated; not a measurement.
{"formula": "Ti2Ni3Zn", "space_group": "P-3m1", "property": "Bader charges", "method": {"name": "r²SCAN, with Bader's analysis of the density", "program": "our DFT code", "known_error": "In our tests on over 100 crystals, our DFT code's and VASP's mean charges of an element differed by 0.01 e in the median, and by about 0.3 e at most, in perchlorates, where our DFT code's match a calculation with all the electrons."}, "notes": ["Sites are numbered by element in the order of the structure's list, and are given only where an element's atoms differ by 0.05 e or more.", "A Bader charge is not an oxidation state: in a salt it's usually smaller, and in an alloy it also counts how the atoms share the space.", "Our own script averages the atoms' charges, and gives any maximum of the density on a bond between two like atoms of a non-metal or metalloid to those atoms.", "Electrons between the atoms, as in an electride, count as an atom's unless the density has a maximum there."], "caution": "The crystal's structure or ground state is in some doubt; see the notes after the results.", "structure": {"cell": {"a": 4.149, "c": 10.213}, "sites": [["Ti", "1a", 0, 0, 0], ["Ti", "1b", 0, 0, 0.5], ["Ti", "2d", "1/3", "2/3", 0.1803], ["Ni", "2c", 0, 0, 0.2471], ["Ni", "2d", "1/3", "2/3", 0.4224], ["Ni", "2d", "1/3", "2/3", 0.928], ["Zn", "2d", "1/3", "2/3", 0.6669]], "relaxed_in": "r²SCAN", "starting_structure": "a calculated one from the Alexandria database"}, "values": {"mean_charges_e": {"Ti": 1.41, "Ni": -0.93, "Zn": -0.03}, "charges_of_unlike_sites_e": {"Ni1": -0.96, "Ni2": -0.75, "Ni3": -1.07}, "mean_basin_volumes_Å3": {"Ti": 9.6, "Ni": 14.8, "Zn": 12.7}}, "ground_state": {"method": "r²SCAN", "program": "our DFT code", "energy_above_hull_meV_per_atom": 28, "magnetic_order": "antiferromagnetic", "kind_of_order_is_decided_in_this_method": false}, "notes_on_the_results": {"notes": ["The remaining notes are on the crystal's structure and ground state.", "The magnetic order is undecided, since the lowest states are too close to rank with confidence. Only some starts reach its moments, and DFT often gives such a metal moments that the real one lacks, so this one's may not be real."]}, "run_times": {"this_property": ["Our DFT code, r²SCAN single point with Bader charges (24 atoms, 288 k-points, spin-polarised): 2.7 min on 16 vCPUs (AMD EPYC)."]}}